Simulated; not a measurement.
{"formula": "MgRh3B", "space_group": "Amm2", "property": "Bader charges", "method": {"name": "r²SCAN, with Bader's analysis of the density", "program": "our DFT code", "known_error": "In our tests on over 100 crystals, our DFT code's and VASP's mean charges of an element differed by 0.01 e in the median, and by about 0.3 e at most, in perchlorates, where our DFT code's match a calculation with all the electrons."}, "notes": ["Sites are numbered by element in the order of the structure's list, and are given only where an element's atoms differ by 0.05 e or more.", "A Bader charge is not an oxidation state: in a salt it's usually smaller, and in an alloy it also counts how the atoms share the space.", "Our own script averages the atoms' charges, and gives any maximum of the density on a bond between two like atoms of a non-metal or metalloid to those atoms.", "Electrons between the atoms, as in an electride, count as an atom's unless the density has a maximum there."], "structure": {"cell": {"a": 2.887, "b": 5.599, "c": 8.177}, "sites": [["Mg", "2a", 0, 0, 0], ["Rh", "2a", 0, 0, 0.4646], ["Rh", "4e", 0.5, 0.2428, 0.237], ["B", "2a", 0, 0, 0.7055]], "relaxed_in": "r²SCAN", "starting_structure": "a calculated one from the Alexandria database"}, "values": {"mean_charges_e": {"Mg": 1.61, "Rh": -0.58, "B": 0.14}, "charges_of_unlike_sites_e": {"Rh1": -0.42, "Rh2": -0.66}, "mean_basin_volumes_Å3": {"Mg": 5.5, "Rh": 18.0, "B": 6.6}}, "ground_state": {"method": "r²SCAN", "program": "our DFT code", "energy_above_hull_meV_per_atom": 61, "magnetic_order": "none"}, "run_times": {"this_property": ["Our DFT code, r²SCAN single point with Bader charges (5 atoms, 1,296 k-points): 47 s on 4 vCPUs (Intel Xeon)."]}}